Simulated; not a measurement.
{"formula": "Tl2Ce2USe6", "space_group": "C2/m", "property": "magnetic ground state among collinear orders", "method": {"name": "r²SCAN+rVV10", "program": "dft", "known_error": "On compounds of Ce, Yb and the actinides in our tests, it told rightly whether a magnet has a net moment or is an antiferromagnet in 29 of 41, and gave moments to 30 of 43 that have no magnetic order. Its competing phases and elements may have used any of our builds. Put on one zero, their energies agreed within 0.13 meV per atom in nine of ten, but about one magnetic run in fifty ended in another state."}, "notes": ["The moments are spins alone, and a site's is that within a sphere whose radius is about 0.4 of its atom's shortest bond.", "A label such as Se1 counts that element's sites, in the structure's order.", "The values with spin–orbit coupling rest on a further run, with no atom moved and the spins started along c. All the others leave it out. A small change in Ce's spin doesn't show that the coupling matters little.", "r²SCAN leaves the 4f electron of trivalent Ce at the Fermi level, which can make an insulator a metal. A partly filled 4f shell has several states in r²SCAN, and a calculation can end in one that is up to 0.1 eV per atom above the lowest.", "A partly filled 5f shell has several states in r²SCAN, and a calculation can end in one that is up to 0.1 eV per atom above the lowest, with another gap and another ranking of the magnetic orders.", "The moments on uranium are the spins alone, without the orbital moment, which opposes the spin and is usually as large or larger. The real moments on uranium, and their order, may be quite different, or they may vanish.", "r²SCAN puts the filled 5f levels of uranium too high and the empty ones too low, so the real gap may be much wider than r²SCAN's.", "The moment on Ce is the spin alone, without the orbital moment, which opposes the spin and is usually larger."], "caution": "Some of these results are doubtful; see the notes after them.", "values": {"magnetic_order": "antiferromagnetic", "kind_of_order_is_decided_in_this_method": true, "net_moment_μB_per_formula_unit": 0.0, "site_moments_μB": {"Ce": [1.01, -1.01], "U": [2.0, -2.0], "Se1": [0.03, -0.03], "Se2": [0.03, -0.03]}, "with_spin_orbit": {"sizes_of_spin_moments_μB": {"Ce": 1.0, "U": 1.86}}, "without_it_on_the_same_k_points": {"sizes_of_spin_moments_μB": {"Ce": 1.01, "U": 2.0}}, "list_of_orders": [{"order": "the ground state's order (spins opposed in 2/3 of the U–U pairs at 7.43 Å, half of the Ce–Ce pairs at 4.28 Å, all at 4.31 Å, half at 7.94 Å and 1/3 of the Ce–U pairs at 4.29 Å)", "energy_meV_per_magnetic_atom": -6.8}, {"order": "spins opposed in 2/3 of the U–U pairs at 7.43 Å, half of the Ce–Ce pairs at 4.28 Å, all at 4.31 Å, half at 7.94 Å and 2/3 of the Ce–U pairs at 4.29 Å", "energy_meV_per_magnetic_atom": -5.1}, {"order": "spins opposed in none of the U–U pairs at 7.43 Å, all of the Ce–Ce pairs at 4.28 Å, all at 4.31 Å, all at 7.94 Å and half of the Ce–U pairs at 4.29 Å", "energy_meV_per_magnetic_atom": -1.2}, {"order": "Ce opposed to U (spins opposed in none of the U–U pairs at 7.43 Å, none of the Ce–Ce pairs at 4.28 Å, none at 4.31 Å, none at 7.94 Å and all of the Ce–U pairs at 4.29 Å)", "energy_meV_per_magnetic_atom": 0}]}, "structure": {"cell": {"a": 7.432, "b": 12.868, "c": 7.969, "beta": 108.5}, "sites": [["Tl", "4g", 0, 0.1697, 0], ["Ce", "4h", 0, 0.3334, 0.5], ["U", "2c", 0, 0, 0.5], ["Se", "4i", 0.2464, 0, 0.2904], ["Se", "8j", 0.2301, 0.1611, 0.7077]], "relaxed_in": "r²SCAN+rVV10", "starting_structure": "a calculated one from the Alexandria database"}, "ground_state": {"method": "r²SCAN+rVV10", "program": "dft", "energy_above_hull_meV_per_atom": 50}, "notes_on_the_results": {"notes": ["By their coarse meshes of k-points, the list's energies can be several meV off.", "U spins are opposed in 2/3 of the U–U pairs at 7.43 Å and in all at 7.97 Å. Ce spins are opposed in 2/3 of the Ce–Ce pairs at 4.29 Å. The spins form (1 1 −1) layers 1.9 Å apart, three up and three down.", "This is the lowest state found from 12 collinear starts. The list's distances and energies, per Ce or U atom, are from rougher runs with fewer k-points, on the structure relaxed from parallel spins. With the two compared states relaxed and with the full k-points, this state lies 7.6 meV per Ce or U atom below the state that parallel spins led to. Some spins of a parallel start turned over by themselves, so there is no relaxed parallel state to compare with. The list leaves out further states, from −0.2 up.", "In its magnetic order, a distortion strains the crystal by up to 0.3%, which is averaged out in the structure that is given.", "The ground state's band edges weren't searched for again with spin–orbit coupling, so its gap with that may be too wide."]}}